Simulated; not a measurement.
{"formula": "Zr6C3O2", "space_group": "C2/m", "property": "barrier to an atom's migration", "of": {"atom": "O", "mechanism": "vacancy", "path": "the easiest"}, "method": {"name": "r²SCAN in a supercell, on paths from nudged elastic bands in the learned potential PET-MAD", "program": "The DFT code, with UPET 0.3.1 and ASE 3.30 for the paths", "known_error": ""}, "notes": ["The barrier is the least energy, above the lowest form of one isolated vacancy, at which the hops that were found join into an endless path. The energy to make the vacancy, its binding to other defects, and zero-point motion are left out.", "The supercell has 55 atoms and repeats every 9.3 Å, with the crystal's lattice held. The vacancy is neutral, since the crystal is a metal.", "The potential's own figures and the size corrections come from structures that the learned potential PET-MAD relaxed and DFT didn't. The potential was trained on r²SCAN.", "Each energy has its own size correction, for the strain between the defect and its periodic copies, which the potential finds in a cell of 275 atoms.", "The search follows a limited number of forms and hops, and can miss a lower path.", "Fixed settings of the search for hops, unless a run says otherwise: BFGS relaxes the defect's forms to 0.015 eV/Å or for 150 steps, whichever comes first. Each hop is first relaxed halfway along, in up to 5 of the roomiest ways past the atoms in between. Only hops that may bear on a barrier, and a few more, get a band, by one of those ways. Another way gets one only if its middle lies below that band's top, so a lower way can be missed. A band starts with 5 to 9 images between its ends, and has springs of 1 eV/Å² and the improved tangent. FIRE moves it to 0.3 eV/Å or for 25 steps, and then, with its top image climbing and looser limits for the others, to 0.04 eV/Å or for 80 steps. A band that passes a resting place is split there. A top image that hasn't settled is then moved on its own, by BFGS. A hop is given up if its ends relax to other places, if over 0.12 eV/Å is left on its top image, or if an atom jumps over 2.2 Å between images. In a larger cell BFGS relaxes each form and saddle to 0.01 eV/Å or for 110 steps, with a saddle kept from moving along its unstable mode, or along its band if none is found. It counts as lost there if its fastest atom's distance to one of its 4 nearest neighbours changes by over 0.3 Å. Any band still running 120 minutes into the search is stopped, and so is any relaxation at 180 minutes.", "Fixed settings of the denser bands in PET-MAD: up to 12 hops that still have no saddle, and may decide the easiest path or the barrier that was asked for, get such bands from two starts, and keep the lower. Those have 7 to 35 images between their ends, whatever number the run has set, and springs of 5 eV/Å². FIRE moves them whole for up to 250 steps, and only then do their top images climb, by BFGS. They are given up 220 minutes into the search, and in this potential the search's other two limits on time are 180 minutes longer than usual.", "Fixed settings of DFT's correction of a hop: it takes up to 10 quasi-Newton steps, which start from the potential's force constants and move no atom over 0.2 Å. They end once the next is predicted to change the energy by under 0.02 eV, or 0.06 after the last that is allowed, and that change is added. A saddle whose first forces reach 0.15 eV/Å (rms) is also tested by a step off it, if any step is left."], "values": {"barrier_eV": 2.3, "path_crosses_the_crystal": "in the ab plane", "hops_calculated_in_DFT": [{"between": "two O sites", "length_Å": 3.31, "direction": "in the ab plane", "saddle_above_the_lowest_form_eV": 2.3}], "neighbours_of_the_moving_atom": {"at_the_limiting_saddle": "3 Zr at 1.97 to 2.06 Å and 1 C at 2.59 Å", "nearest_other_atom_there": "Zr at 2.69 Å", "nearest_Zr_there_had_they_not_moved": "1.82 to 1.98 Å", "nearest_Zr_when_it_is_on_its_lattice_site": "6 at 2.35 Å"}, "size_correction_in_the_barrier_eV": -0.05, "by_the_learned_potential_alone": {"barrier_eV": 2.21, "energies_along_the_limiting_hop_without_size_correction_eV": [0.0, 1.04, 2.26, 2.01, 1.69, 2.0, 2.24, 1.04, 0.0], "limiting_hop_bows_by_Å": 1.1}}, "structure": {"cell": {"a": 5.715, "b": 9.884, "c": 5.693, "beta": 109.53}, "sites": [["Zr", "4i", 0.2482, 0, 0.7676], ["Zr", "8j", 0.2426, 0.1708, 0.2394], ["C", "2a", 0, 0, 0], ["C", "4g", 0, 0.3332, 0], ["O", "4h", 0, 0.1653, 0.5]], "relaxed_in": "r²SCAN", "starting_structure": "a calculated one from the Alexandria database"}, "ground_state": {"method": "r²SCAN", "program": "dft", "energy_above_hull_meV_per_atom": 0, "magnetic_order": "none"}, "notes_on_the_results": {"notes": ["For the vacancy, DFT's energy is that of a structure which the potential relaxed and DFT didn't, since DFT's forces on it were already small. The path that was followed crosses the crystal along a. With other hops, which only the potential followed here and puts no higher than the limiting one, a path crosses the crystal in the ab plane.", "In the potential, and before any correction for the cell's size, the limiting hop has a resting place on the way, 0.57 eV below the saddle.", "On the potential's vacancy and saddle, r²SCAN found forces of 0.13 eV/Å (rms). Relaxing the saddle in r²SCAN moved atoms by up to 0.07 Å. That took 1 step for the saddle.", "Of 4 candidate hops, the potential has a finished band for 2. The search dropped 2 of the 4 beforehand, for lying over about 5 eV halfway or for sliding to another resting place. With no correction for the cell's size, it has the limiting hop's top at 2.26 eV. The lowest hop that this calculation left to the potential is one of 3.27 Å along b, with its top at 2.25 eV.", "No barrier is given for all three directions, since the search in the learned potential found no path in all three directions among the hops of up to 6.3 Å that it screened. It dropped 2 of those, for lying over about 5 eV halfway or for sliding to another resting place. Longer hops weren't tried.", "In the supercell the potential has 2.26 eV for the saddle that limits its own easiest path, and on the same structures, with no atom moved, a second potential, PET-OMat, has 2.22 eV."]}, "run_times": {"this_property": ["The learned potential PET-MAD, relaxations and nudged elastic bands for a vacancy's hops, then single points of the smaller cell in PET-OMat (54 atoms, at least 2 paths, minima and saddles relaxed again with 274 atoms): 3.6 min on 16 vCPUs (AMD EPYC).", "The learned potential PET-MAD, finite-difference Hessian to precondition DFT's steps, 2 runs (54 atoms): 39 to 45 s each on 4 vCPUs (AMD EPYC).", "r²SCAN single point, 4 runs (54 atoms, 75 k-points): 45 to 89 s each on 16 vCPUs (AMD EPYC), summing to 4.9 min.", "Together these used 2.4 vCPU-hours."]}}